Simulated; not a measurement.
{"formula": "K2Sn(NH2)6", "space_group": "R-3", "property": "point defect", "of": {"defect": "Sn on K's site"}, "method": {"name": "r²SCAN supercell at one k-point, searched from several starting structures in PBEsol, corrected for its size, and set against HSE06's band edges", "program": "VASP 6.6.1, with our DFT code for the band edges and the permittivity, and pydefect 0.10.1 for the correction"}, "notes": ["Charges from +3 to +1 were calculated, in a supercell of 84 atoms whose images lie 9.9 Å apart. There, at one mean-value k-point, away from Γ, VASP relaxed ten defect structures with PBEsol, and then, with r²SCAN, the best at each charge that the defect held. A relaxation stops, often at its first step in the second functional, once it is predicted to gain under 4 meV more in the first or 8 meV in the second, and that gain is counted. One that runs out of steps may have up to 50 meV left. The size correction (after Kumagai and Oba) uses a static permittivity of 4.7 to 5.3 by axis.", "Only the nearest neighbours are listed, so longer bonds may be left out.", "The remaining notes are on the crystal's structure and ground state.", "The gap in r²SCAN is typically 20 to 30% too narrow, by our tests."], "caution": "Some of these results are doubtful; see the notes after them.", "values": {"stable_charges": null, "transition_levels": null, "formation_energy_with_fermi_level_at_valence_band_top_eV": null, "formation_energy_with_fermi_level_in_mid_gap_eV": null}, "structure": {"cell": {"a": 6.317, "c": 20.026}, "sites": [["K", "6c", 0, 0, 0.178], ["Sn", "3a", 0, 0, 0], ["N", "18f", 0.003, 0.2795, 0.0657], ["H", "18f", 0.0421, 0.7636, 0.2957], ["H", "18f", 0.0692, 0.5534, 0.2584]], "relaxed_in": "r²SCAN", "starting_structure": "a calculated one from the Materials Project"}, "ground_state": {"method": "r²SCAN", "program": "our DFT code", "energy_above_hull_meV_per_atom": 0, "magnetic_order": "none"}, "notes_on_the_results": {"notes": ["The band edges are HSE06's, by our DFT code, 3.8 eV apart. Aligned by the mean electrostatic potential, HSE06's valence-band top lies 0.60 eV below r²SCAN's, and its conduction-band bottom 0.27 eV above r²SCAN's, whose gap is 2.96 eV with the supercell's settings. These values leave out spin–orbit coupling, which hardly changes the ground state's gap. Unless it is said below, a deep level stays put while those edges move, so its depth changes by that edge's shift.", "The defect's levels aren't settled, since at a charge of +3 the whole cell rearranged. Started from the same rearrangement, the perfect supercell gains nothing that matters in PBEsol, so the rearrangement is the defect's own, and reaches too far for this cell.", "The study goes on without counting those runs of the defect, so none of the numbers below is settled. That leaves no calculated state at a charge of +3, though one there may be stable. It may lie far lower, so any formation energy below may be far too high, and any charge beyond those that were calculated is a guess. As the Fermi level rises through the gap, the defect's charge goes from +2 to +1, then 0. (+2/+1) lies 0.59 eV above the valence-band top and 3.25 eV below the conduction-band bottom. (+1/0) isn't settled: at a charge of 0, not every starting structure settled in the search for a distortion that traps its electron. It isn't known whether the defect can turn negative.", "At a charge of +2, with one unpaired electron and 69% of the atoms' spin on one Sn and three N, it has 6 N at 2.38 to 2.55 Å and 9 H at 2.69 to 2.98 Å, where K had 6 N at 2.85 to 2.93 Å and 9 H at 2.87 to 3.46 Å, and 3 H atoms have moved 0.9 Å towards the defect's site. At a charge of +1, it has 3 N at 2.31 Å and 6 H at 2.82 to 3.02 Å, where K had 6 N at 2.85 to 2.93 Å and 9 H at 2.87 to 3.46 Å (of which 3 N are now 3.24 Å away and 3 H are now 3.71 Å away), and lies 0.5 Å off the site.", "Formation energy, not settled: 1.45 eV with the Fermi level in mid-gap (−1.06 eV at the valence-band top and 3.11 eV or less at the conduction-band bottom), with chemical potentials, counted from the elements at 0 K, of −0.04 eV for Sn and −0.71 eV for K, in equilibrium with solid K₆Sn₂₅ from the Materials Project, solid K(NH₃)₂NH₂ from the Materials Project and solid KSn from the Materials Project. By these energies the crystal can't form from H₂ and N₂ at 1000 K and 1 bar (−0.71 eV for H and −1.03 eV for N), so the growth that needs the least of those gases is taken, whether or not it is the best. Where the energy is below zero, the defect would form until it had moved the Fermi level.", "At a charge of +2 the defect can capture an electron from the conduction-band bottom, which frees 3.25 eV. Its luminescence isn't settled, since its levels aren't, so these numbers are only for information. The atoms then move, by 8.1 amu^½ Å in mass-weighted distance, and give 1.59 eV to phonons, so the emission peaks at 1.66 eV. Of that relaxation, 0.34 eV is the correction for the cell's size, mostly for the ions' polarisation beyond it. The motion and its forces are only those within the cell. By the forces that set off that motion, the phonons' mean energy is 35 meV, and so the Huang–Rhys factor is 46. That makes the band 0.55 eV wide at half its height in the cold, and 0.72 eV at 300 K. The two states' parabolas cross 0.43 eV up, which is the classical barrier to capture without light. Any error in HSE06's gap passes into these energies.", "At a charge of +3 at least one starting structure didn't settle, or rearranged the whole cell, and is left out.", "These further numbers aren't settled. A state at a charge of +3 isn't counted, since the whole cell rearranged. If it is counted, then by r²SCAN's own states, at +3, +2 and +1, (+3/+1) lies 1.85 eV above the valence-band top. At a charge of 0 the search for a trapped electron found one that is bound by 1.32 eV, but without the electron that structure didn't settle. The distortion that traps the electron costs 2.10 eV, so that its light would peak at 0.41 eV. With a calculated band mass of 0.45 free-electron masses, a hydrogen-like model would bind the electron at a charge of 0 by roughly 0.26 eV, though it doesn't hold for so tight an orbit."], "on_the_method": {"known_error": "This sort of defect wasn't checked systematically, but donors' levels deeper than 0.1 eV were 0.4 eV from measured ones on average, and anion vacancies' 0.6 eV; formation energies were 0.5 eV off for Schottky and Frenkel pairs, nearly all in halides, and a like calculation of neutral oxygen vacancies was 0.8 eV off."}}, "run_times": {"this_property": ["Our DFT code, r²SCAN single point (21 atoms, 50 k-points): 6 s on 4 vCPUs (AMD EPYC).", "Our DFT code, HSE06 single point (21 atoms, 50 k-points): 31 s on 16 vCPUs (AMD EPYC).", "Our DFT code, r²SCAN single point with band energies (21 atoms, 98 k-points, bands at 4 k-points): 9 s on 4 vCPUs (AMD EPYC).", "Our DFT code, r²SCAN DFPT Γ-point phonons, permittivity and Born charges with their ground state (21 atoms, 81 k-points, further k-points of its own for the field's response): 32 s on 16 vCPUs (AMD EPYC).", "pydefect, finite-size charge corrections, 24 runs: 2 to 5 s each on 4 vCPUs (AMD EPYC), summing to 66 s.", "Its runs, timed or not, include those on the perfect crystal, and any on an element, but not those behind its hull of competing phases."]}}